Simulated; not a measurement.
{"formula": "Mg4PdPt2Au", "space_group": "R-3m", "property": "plasma frequency and Fermi velocity", "method": {"name": "r²SCAN", "program": "The DFT code and BoltzTraP2 26.3.1", "known_error": "In our tests on 28 metals, its plasma frequencies missed the measured ones by 13% in the median and were mostly too high, most of all in the magnets Fe and FeSn, at 1.7 and 2.6 times the measured."}, "notes": ["BoltzTraP2 interpolated the bands from 512 irreducible k-points. The sums over the Fermi surface are at 300 K, without spin–orbit coupling. The plasma frequency is Drude's, unscreened. All electrons are taken to have one mean free path λ, which isn't calculated. Correlations that make electrons heavier are left out."], "structure": {"cell": {"a": 4.491, "c": 22.006}, "sites": [["Mg", "6c", 0, 0, 0.1234], ["Mg", "6c", 0, 0, 0.3735], ["Pd", "3a", 0, 0, 0], ["Pt", "6c", 0, 0, 0.2503], ["Au", "3b", 0, 0, 0.5]], "relaxed_in": "r²SCAN", "starting_structure": "a calculated one from the Alexandria database"}, "values": {"plasma_frequency_eV": 7.23, "rms_fermi_velocity_1e5_m_per_s": 10.1, "resistivity_times_mean_free_path_1e-16_ohm_m2": 9.78, "lowest_plasma_frequency_eV": 7.1, "highest_plasma_frequency_eV": 7.3, "resistivity_times_mean_free_path_along_best_axis_1e-16_ohm_m2": 9.61, "resistivity_times_mean_free_path_along_worst_axis_1e-16_ohm_m2": 10.1}, "ground_state": {"method": "r²SCAN", "program": "dft", "energy_above_hull_meV_per_atom": 20, "magnetic_order": "none"}, "notes_on_the_results": {"notes": ["The plasma frequency is 7.30 eV in the ab plane and 7.10 along c, with a root mean square of 7.23. On their own k-mesh, these sums have 0.32 states per eV and atom at the Fermi level.", "The resistivity times λ is 9.61 × 10⁻¹⁶ Ω m² in the ab plane and 10.1 along c, with a harmonic mean of 9.78."]}, "run_times": {"this_property": ["r²SCAN single point with band energies, 2 runs (8 atoms, 392 k-points): 14 s (bands at 88 k-points) and 18 s (bands at 169 k-points) on 4 vCPUs (AMD EPYC).", "r²SCAN single point with band energies, 3 runs (8 atoms, 392 k-points): from 11 s (bands at 512 k-points) to 17 s (bands at 320 k-points) on 16 vCPUs (AMD EPYC), summing to 40 s.", "BoltzTraP2, band interpolation and Boltzmann transport, 3 runs (8 atoms, 5 bands): from 12 s (169 irreducible k-points) to 14 s (88 irreducible k-points) on 4 vCPUs (AMD EPYC), summing to 38 s.", "Together these used 15 vCPU-minutes."]}}